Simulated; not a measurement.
{"formula": "TlZnI3", "space_group": "P1", "property": "Bader charges", "method": {"name": "r²SCAN+rVV10, with Bader's analysis of the density", "program": "our DFT code", "known_error": "In our tests on over 100 crystals, our DFT code's and VASP's mean charges of an element differed by 0.01 e in the median, and by about 0.3 e at most, in perchlorates, where our DFT code's match a calculation with all the electrons."}, "notes": ["Sites are numbered by element in the order of the structure's list, and are given only where an element's atoms differ by 0.05 e or more.", "A Bader charge is not an oxidation state: in a salt it's usually smaller, and in an alloy it also counts how the atoms share the space.", "Our own script averages the atoms' charges, and gives any maximum of the density on a bond between two like atoms of a non-metal or metalloid to those atoms.", "The values leave out spin–orbit coupling.", "The remaining notes are on the crystal's structure and ground state.", "Without spin–orbit coupling, the gap in r²SCAN+rVV10 of a halide of Tl or Pb is typically about 10% too narrow.", "With spin–orbit coupling a gap in r²SCAN+rVV10 is usually too narrow, so it needn't be nearer the real one than the gap without."], "caution": "The crystal's structure or ground state is in some doubt; see the notes after the results.", "structure": {"cell": {"a": 7.046, "b": 6.985, "c": 8.304, "alpha": 76.19, "beta": 89.24, "gamma": 82.96}, "sites": [["Tl", "1a", 0, 0, 0], ["Tl", "1a", 0.4884, 0.1772, 0.4944], ["Zn", "1a", 0.459, 0.4642, 0.909], ["Zn", "1a", 0.9531, 0.5573, 0.6068], ["I", "1a", 0.2942, 0.5527, 0.1619], ["I", "1a", 0.302, 0.6643, 0.622], ["I", "1a", 0.4854, 0.0881, 0.9247], ["I", "1a", 0.7681, 0.794, 0.3597], ["I", "1a", 0.8141, 0.5625, 0.9044], ["I", "1a", 0.9774, 0.1989, 0.5687]], "relaxed_in": "r²SCAN+rVV10", "starting_structure": "a calculated one from the Open Quantum Materials Database"}, "values": {"mean_charges_e": {"Tl": 0.65, "Zn": 0.8, "I": -0.48}, "charges_of_unlike_sites_e": {"I1": -0.49, "I2": -0.45, "I3": -0.5, "I4": -0.49, "I5": -0.45, "I6": -0.5}, "mean_basin_volumes_Å3": {"Tl": 34.9, "Zn": 15.2, "I": 47.4}}, "ground_state": {"method": "r²SCAN+rVV10", "program": "our DFT code", "energy_above_hull_meV_per_atom": 27, "magnetic_order": "none"}, "notes_on_the_results": {"notes": ["The basins leave out 2% of the cell, where the density is under 0.001 electrons per bohr³.", "The remaining notes are on the crystal's structure and ground state.", "The crystal's relaxation moved far from the starting structure."]}, "run_times": {"this_property": ["Our DFT code, r²SCAN+rVV10 single point with Bader charges (10 atoms, 120 k-points): 21 s on 16 vCPUs (AMD EPYC)."]}}